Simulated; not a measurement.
{"formula": "Cs2Ag2Ni(SCN)6·2H2O", "space_group": "P2_1/c", "property": "refractive index and optical absorption", "method": {"name": "r²SCAN+rVV10 by independent particles, moved to HSE06's gap, without excitons, local fields, phonons or spin–orbit coupling", "program": "dft", "known_error": "We have no test on magnets, and in our tests on 54 other crystals with direct gaps over 1.2 eV, it missed the refractive index measured below the gap by 3% on average."}, "notes": ["In a magnet one shift for all transitions is crude, and those within an ion's own shell, which colour many such crystals, are missing.", "The onsets share the error of HSE06's gap. In our tests on 44 magnetic insulators of 3d metals, HSE06 missed the measured gap, mostly an edge of absorption, by 0.7 eV on average, and was usually too wide.", "Coordinates of k are in the reciprocal axes of the conventional cell.", "The remaining notes are on the crystal's structure and ground state.", "Without a U, the gap in r²SCAN+rVV10 of a compound with moments on an open d shell can be several times too narrow.", "r²SCAN+rVV10 can choose the wrong magnetic order, or give one to a crystal that really has none."], "caution": "The crystal's structure or ground state is in some doubt; see the notes after the results.", "structure": {"cell": {"a": 7.309, "b": 19.091, "c": 7.295, "beta": 95.72}, "sites": [["Cs", "4e", 0.2223, 0.1166, 0.4589], ["Ag", "4e", 0.2788, 0.7079, 0.0517], ["Ni", "2a", 0, 0, 0], ["C", "4e", 0.0209, 0.659, 0.6231], ["C", "4e", 0.1916, 0.5451, 0.1542], ["C", "4e", 0.4788, 0.1512, 0.9576], ["O", "4e", 0.274, 0.0166, 0.1136], ["N", "4e", 0.0101, 0.604, 0.5522], ["N", "4e", 0.1002, 0.5182, 0.2571], ["N", "4e", 0.4773, 0.1011, 0.8633], ["H", "4e", 0.3344, 0.0414, 0.0192], ["H", "4e", 0.3454, 0.5265, 0.6364], ["S", "4e", 0.0329, 0.7345, 0.7306], ["S", "4e", 0.3077, 0.5785, 0.9958], ["S", "4e", 0.4744, 0.2194, 0.0935]], "relaxed_in": "r²SCAN+rVV10", "starting_structure": "a calculated one from the Open Quantum Materials Database"}, "values": {"refractive_index_at_long_wavelengths": 1.85, "electronic_permittivity": 3.42, "refractive_index_at_589_nm": 1.89, "refractive_index_at_589_nm_by_polarisation": {"at 28° from a": 1.72, "at 23° from c": 1.91, "along b": 2.02}, "birefringence_at_long_wavelengths": 0.273, "birefringence_at_589_nm": 0.296, "abbe_number": 31, "onset_of_direct_absorption_at_1_per_μm_eV": 4.74, "onset_above_band_gap_eV": 0.38, "onset_of_direct_absorption_at_10_per_μm_eV": 5.88, "direct_absorption_at_589_nm_per_μm": 0, "efficiency_of_an_ideal_solar_cell_0.5_μm_thick_by_direct_absorption_percent": 0.0}, "ground_state": {"method": "r²SCAN+rVV10", "program": "dft", "energy_above_hull_meV_per_atom": 180, "magnetic_order": "ferromagnetic", "kind_of_order_is_decided_in_this_method": false}, "notes_on_the_results": {"notes": ["Every transition is moved up by 1.75 eV, which makes the least direct gap 4.42 eV, as in HSE06. The band gap in HSE06 is 4.36 eV, and without phonons nothing is absorbed between the two.", "The transition across r²SCAN+rVV10's least direct gap, at the zone-boundary point k = (0.5, 0, 0), is forbidden or nearly so: its Kane energy 2|p|²/m is under 0.01 eV. The first transition at that point whose mean Kane energy is 1 eV or more lies 1.59 eV higher.", "Direct absorption that is under 1 per μm, but can still matter in a thick piece, begins at the least direct gap of 4.42 eV.", "Some polarisation reaches 1 per μm at 4.57 eV, and at 4.97 eV all of them do, a spread of 0.40 eV. The first polarisation lies nearly perpendicular to the ab plane and the last perpendicular to the ab plane, 6° apart. In between, the strongest absorption falls back to 1.1 per μm, at 4.68 eV.", "Up to 11 eV, the mean ε₂, smoothed by 0.1 eV, has a peak of 6.6 at 7.2 eV.", "The remaining notes are on the crystal's structure and ground state.", "The magnetic order is undecided, since the lowest states are too close to rank with confidence. The spins lie 7.3 Å or more apart and hardly couple, so they would be paramagnetic at all but the lowest temperatures."]}, "run_times": {"this_property": ["HSE06 single point with band energies (58 atoms, 6 k-points, bands at 7 k-points, spin-polarised): 2.7 min on 32 vCPUs (Intel Xeon).", "r²SCAN+rVV10 single point with independent-particle optics (58 atoms, 48 k-points, 24-point k-mesh for the optics, 393 bands, k·p interpolation between the k-points, spin-polarised): 3.2 min on 16 vCPUs (AMD EPYC).", "r²SCAN+rVV10 single point with independent-particle optics (58 atoms, 48 k-points, 1 k-point for the optics, 108 empty bands, spin-polarised): 2.5 min on 16 vCPUs (AMD EPYC).", "Together these used 3.0 vCPU-hours."]}}